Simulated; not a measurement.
{"formula": "Sc3As2Se", "space_group": "Immm", "property": "optical response and colour of a metal", "method": {"name": "r²SCAN", "program": "dft", "known_error": "In our tests on 21 metals, its reflectance near 633 nm missed the measured one by 4 percentage points in the median, but by 19 to 28 in copper, TiN and AuAl₂, and in an earlier test by 38 in VN."}, "notes": ["The spectrum is that of independent particles, without local fields or spin–orbit coupling. The free electrons' damping isn't calculated, but taken as 0.1 eV. The transitions between bands are smeared by 0.1 eV, and their lifetimes, which would smooth peaks and dips, are left out.", "A reflectance is a flat surface's at normal incidence, and the colour is that of its mirror reflection in daylight. They and ε are means over polarisations. The film is free-standing and has that mean ε, and the sunlight is AM1.5G. The sphere is far smaller than the wavelength, and a value for a range is a mean over photon energy.", "The lowest plasmon is taken as the first energy at which ε₁ rises through zero with an ε₂ under 2, or under 5 if that zero is sharp. The strongest peak of energy loss can lie far higher."], "values": {"unscreened_plasma_energy_of_free_electrons_eV": 4.12, "least_unscreened_plasma_energy_over_polarisations_eV": 4.0, "polarisation_of_plasmon_and_onset": "none, as they are those of the mean ε", "lowest_plasmon_eV": 1.11, "interband_onset_eV": null, "width_of_clear_window_above_plasmon_eV": 0.0, "reflectance_percent": {"450 nm": 36, "550 nm": 33, "633 nm": 32, "650 nm": 32}, "permittivity_at_633_nm": {"ε1": 8.0, "ε2": 7.7}, "interband_ε2": {"0.5 eV": 2.5, "0.75 eV": 0.99, "1 eV": 0.82, "1.25 eV": 2.7, "1.5 eV": 5.2, "2 eV": 7.5, "3 eV": 11, "5 eV": 8.8}, "colour_CIELAB": {"L*": 64, "a*": 0, "b*": -3, "C*": 3}, "sunlight_absorbed_by_an_opaque_piece_percent": 61, "daylight_through_a_10_nm_film_percent": 44, "width_of_hyperbolic_range_eV": 0.0, "absorption_of_a_small_sphere_in_water_um2_per_um3": {"400 to 700 nm": 11, "700 to 1350 nm": 12}, "mean_interband_ε2_from_800_to_2500_nm": 2.2}, "structure": {"cell": {"a": 3.864, "b": 5.468, "c": 11.618}, "sites": [["Sc", "2a", 0, 0, 0], ["Sc", "4i", 0, 0, 0.3261], ["As", "4j", 0.5, 0, 0.165], ["Se", "2d", 0.5, 0, 0.5]], "relaxed_in": "r²SCAN", "starting_structure": "a calculated one from the Open Quantum Materials Database"}, "ground_state": {"method": "r²SCAN", "program": "dft", "energy_above_hull_meV_per_atom": 0, "magnetic_order": "none"}, "notes_on_the_results": {"notes": ["The free electrons' plasma energy is 4.12 eV (4.1 along a, 4.3 along b and 4.0 along c). With the transitions between bands, the lowest plasmon lies at 1.11 eV, where the mean ε₁ rises through zero and ε₂, with the free electrons' part, is 2.6. With such a loss a zero counts only if its width is under a fifth of its energy, and this one's width is 0.15 eV, which depends on the assumed damping. By axis, the lowest plasmons are: 1.10 eV along a, 1.12 eV along b and 1.10 eV along c.", "Up to 8 eV, the mean ε₂ of the transitions between bands has a local peak of 11 at 3.4 eV. It is already over 1 at 0.3 eV, the lowest energy that is looked at, so no onset is given. But it falls under 1 higher up. Counting only energies below 5 eV, it stays there longest from 0.75 eV, and that stretch ends at 1.05 eV. It is over 1 at the plasmon, so no clear window, in which it would stay under 1, opens there.", "Between 0.5 and 5 eV, a small sphere of it in water absorbs with its most prominent peak at 1.02 eV, where its cross-section for each volume is 44 μm² per μm³ and ε is −3.5 + 2.3i for the polarisation that absorbs most. The sphere's plasmon needs ε₁ near −3.5 and a small ε₂.", "From 5.52 eV to 6.89 eV, ε₁ is negative for one polarisation and positive for another, and that is the widest of several such stretches. But to count as hyperbolic it has to be larger in size than ε₂ in both, and no such range is 0.05 eV wide. Within that stretch it comes nearest at 6.26 eV, where ε is −0.88 + 6.1i along a, 0.88 + 6.0i along b and 0.30 + 6.6i along c."]}, "run_times": {"this_property": ["r²SCAN single point with independent-particle optics (6 atoms, 480 k-points, 51 empty bands): 25 min on 4 vCPUs (AMD EPYC)."]}}